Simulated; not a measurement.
{"material": "HfNI on HfSSe", "family": "stacked monolayers of unlike semiconductors", "design": {"first": "HfSSe", "second": "HfNI"}, "what": "The band offsets of one monolayer on another. The barrier for an electron is the second sheet's conduction edge less the first's, and for a hole the first's valence edge less the second's. Where a sheet's two faces are of different elements, the one named last faces the other sheet. A polar sheet's free structure may be given either way up. No sheet's stability was tested. Structures are Cartesian, in Å.", "method": "Each free sheet is relaxed in r²SCAN+rVV10 within its structure type, after a rough relaxation in PBEsol. Its band edges against the vacuum are HSE06's, with r²SCAN's shift by spin–orbit coupling. A slightly strained common cell, relaxed in r²SCAN+rVV10, adds the dipole that joining makes. It stands for a twisted or incommensurate stack, on which the spacing and binding depend. The sheets' mixing of states and screening of each other are left out, as are excitons, and an alloy is one ordered cell. All is in VASP, without spin polarisation.", "check_against_measurements": {"summary": "No barrier for electrons was scored against a measurement in this family. Five between dichalcogenides of Mo, W or Pt were missed by 0.07 eV on average (Baranowski 2017, Li 2021, Catanzaro 2023, Zhao 2024, Zhang 2025). The one that was found for another sheet, from MoS₂ into BN, is converted from two measurements for holes that disagree (Xing 2020, Huberich 2026), and the calculation is 1.3 eV under their mean. The barrier for holes failed its check, mostly through doubtful measurements that it missed by up to 2.8 eV, as from WSe₂ into SnS₂ (Zribi 2019). It was 0.4 to 0.5 eV too small into BN from three dichalcogenides (Ulstrup 2019, Sushko 2020, Magorrian 2022), and 0.4 too large from MoSe₂ into PbI₂ (Xiao 2020). From WS₂ into GaS it is 0.97 eV, against 0.58 for stoichiometric GaS and 0.92 for a sulphur-poor film (Lu 2021). The least change below is a guess from those misses. No binding energy was checked.", "properties": {"barrier for electrons": {"bar": "unchecked", "least_change_taken_as_resolved": "0.6 eV"}}, "failed": {"barrier for holes": "an error in a change of 1.12 eV, against a bar of 0.35 and 1.07 for predicting no change, mostly through three doubtful measurements among nine"}}, "first": {"name": "HfSSe", "formula": "HfSeS", "structure_type": "octahedra, like CdI₂", "edges_against_the_facing_vacuum_eV": {"r2SCAN": {"valence": -6.143, "conduction": -4.984}, "HSE06": {"valence": -6.394, "conduction": -4.838}, "HSE06_with_spin_orbit_shift": {"valence": -6.246, "conduction": -4.835}}, "edges_in_this_cell's_zone": ["Γ", "M"], "gap_eV": 1.411, "least_direct_gap_eV": 2.289, "vacuum_rise_from_far_to_facing_side_eV": 0.069, "before_relaxing": {"symbols": ["S", "Hf", "Se"], "cell": [[3.6465, 0.0, 0.0], [-1.82325, 3.157962, 0.0], [0.0, 0.0, 17.129279]], "positions": [[-0.0, 2.105308, 7.0], [0.0, 0.0, 8.438812], [1.82325, 1.052654, 10.129279]]}, "relaxed": {"symbols": ["S", "Hf", "Se"], "cell": [[3.689182, 0.0, 0.0], [-1.844591, 3.194925, 0.0], [0.0, 0.0, 16.992775]], "positions": [[-0.0, 2.12995, 7.0], [-0.0, 0.0, 8.385896], [1.844591, 1.064975, 9.992775]]}}, "second": {"name": "HfNI", "formula": "HfNI", "structure_type": "like β-ZrNCl", "edges_against_the_facing_vacuum_eV": {"r2SCAN": {"valence": -5.295, "conduction": -4.023}, "HSE06": {"valence": -5.589, "conduction": -3.805}, "HSE06_with_spin_orbit_shift": {"valence": -5.179, "conduction": -3.813}}, "edges_in_this_cell's_zone": ["Γ", "K"], "gap_eV": 1.367, "least_direct_gap_eV": 2.448, "vacuum_rise_from_far_to_facing_side_eV": 0.0, "before_relaxing": {"symbols": ["I", "Hf", "N", "N", "Hf", "I"], "cell": [[3.62, 0.0, 0.0], [-1.81, 3.135012, 0.0], [0.0, 0.0, 21.151908]], "positions": [[1.81, 1.045004, 7.0], [0.0, 0.0, 9.275954], [-0.0, 2.090008, 9.725954], [0.0, 0.0, 11.425954], [-0.0, 2.090008, 11.875954], [1.81, 1.045004, 14.151908]]}, "relaxed": {"symbols": ["I", "Hf", "N", "N", "Hf", "I"], "cell": [[3.686929, 0.0, 0.0], [-1.843465, 3.192975, 0.0], [0.0, 0.0, 20.91939]], "positions": [[1.843465, 1.064325, 7.0], [0.0, -0.0, 9.194117], [0.0, 2.12865, 9.592948], [0.0, -0.0, 11.326442], [0.0, 2.12865, 11.725273], [1.843465, 1.064325, 13.91939]]}}, "alignment": "type II, with electrons in HfSSe and holes in HfNI, 0.45 eV apart", "barriers_from_first_into_second_eV": {"electron": 0.912, "hole": -0.956}, "stack": {"principal_strains": [[-0.0003, -0.0003], [0.0003, 0.0003]], "spacing_A": 3.632, "rigid_binding_meV_per_A2": 14.7, "rise_of_second_sheet_by_the_dipole_eV": -0.111, "before_relaxing": {"symbols": ["S", "Hf", "Se", "S", "Hf", "Se", "S", "Hf", "Se", "S", "Hf", "Se", "S", "Hf", "Se", "S", "Hf", "Se", "S", "Hf", "Se", "I", "Hf", "N", "N", "Hf", "I", "I", "Hf", "N", "N", "Hf", "I", "I", "Hf", "N", "N", "Hf", "I", "I", "Hf", "N", "N", "Hf", "I", "I", "Hf", "N", "N", "Hf", "I", "I", "Hf", "N", "N", "Hf", "I", "I", "Hf", "N", "N", "Hf", "I"], "cell": [[9.757678, 0.0, 0.0], [4.878838, 8.450398, 0.0], [0.0, 0.0, 27.386165]], "positions": [[9.757678, 5.633598, 7.0], [8.363724, 7.243198, 8.385896], [7.666747, 5.231199, 9.992775], [3.484885, 4.426399, 7.0], [11.848609, 6.035998, 8.385896], [11.151632, 4.023999, 9.992775], [6.96977, 3.219199, 7.0], [5.575816, 4.828799, 8.385896], [4.878839, 2.816799, 9.992775], [10.454655, 2.011999, 7.0], [9.060701, 3.621599, 8.385896], [8.363724, 1.6096, 9.992775], [4.181862, 0.8048, 7.0], [2.787908, 2.414399, 8.385896], [2.090931, 0.4024, 9.992775], [12.545586, 8.047998, 7.0], [6.272793, 1.2072, 8.385896], [10.454655, 7.645598, 9.992775], [6.272793, 6.840798, 7.0], [0.0, 0.0, 8.385896], [4.181862, 6.438398, 9.992775], [10.067677, 5.803598, 20.386165], [11.461632, 7.413198, 18.192048], [12.158609, 5.401198, 17.793217], [11.461632, 7.413198, 16.059723], [12.158609, 5.401198, 15.660892], [10.067677, 5.803598, 13.466775], [6.582792, 4.596399, 20.386165], [7.976747, 6.205998, 18.192048], [8.673724, 4.193999, 17.793217], [7.976747, 6.205998, 16.059723], [8.673724, 4.193999, 15.660892], [6.582792, 4.596399, 13.466775], [9.3707, 2.181999, 20.386165], [10.764655, 3.791599, 18.192048], [1.703954, 1.779599, 17.793217], [10.764655, 3.791599, 16.059723], [1.703954, 1.779599, 15.660892], [9.3707, 2.181999, 13.466775], [3.097907, 3.389199, 20.386165], [4.491862, 4.998799, 18.192048], [5.188839, 2.986799, 17.793217], [4.491862, 4.998799, 16.059723], [5.188839, 2.986799, 15.660892], [3.097907, 3.389199, 13.466775], [5.885815, 0.9748, 20.386165], [7.27977, 2.584399, 18.192048], [7.976747, 0.5724, 17.793217], [7.27977, 2.584399, 16.059723], [7.976747, 0.5724, 15.660892], [5.885815, 0.9748, 13.466775], [7.279769, 8.217998, 20.386165], [3.794885, 1.3772, 18.192048], [9.3707, 7.815598, 17.793217], [3.794885, 1.3772, 16.059723], [9.3707, 7.815598, 15.660892], [7.279769, 8.217998, 13.466775], [13.552562, 7.010798, 20.386165], [0.31, 0.17, 18.192048], [5.885815, 6.608398, 17.793217], [0.31, 0.17, 16.059723], [5.885815, 6.608398, 15.660892], [13.552562, 7.010798, 13.466775]]}, "relaxed": {"symbols": ["S", "Hf", "Se", "S", "Hf", "Se", "S", "Hf", "Se", "S", "Hf", "Se", "S", "Hf", "Se", "S", "Hf", "Se", "S", "Hf", "Se", "I", "Hf", "N", "N", "Hf", "I", "I", "Hf", "N", "N", "Hf", "I", "I", "Hf", "N", "N", "Hf", "I", "I", "Hf", "N", "N", "Hf", "I", "I", "Hf", "N", "N", "Hf", "I", "I", "Hf", "N", "N", "Hf", "I", "I", "Hf", "N", "N", "Hf", "I"], "cell": [[9.757678, 0.0, 0.0], [4.878838, 8.450398, 0.0], [0.0, 0.0, 27.545699]], "positions": [[9.757969, 5.633632, 7.000011], [8.363642, 7.242959, 8.38732], [7.668556, 5.232949, 9.99411], [3.484676, 4.426647, 7.000033], [11.848277, 6.036002, 8.387589], [11.150672, 4.023407, 9.99721], [6.970344, 3.218903, 7.000181], [5.576008, 4.828703, 8.386785], [4.879516, 2.816839, 9.996529], [10.454925, 2.012889, 7.0], [9.061014, 3.621598, 8.387494], [8.361445, 1.608712, 9.993275], [4.181504, 0.80453, 7.000193], [2.787971, 2.414822, 8.386824], [2.090037, 0.404675, 9.988938], [12.54459, 8.048255, 7.000089], [6.272596, 1.207091, 8.38619], [10.45522, 7.64557, 9.996635], [6.273134, 6.839909, 7.000065], [-2.7e-05, 7e-06, 8.387625], [4.183009, 6.435787, 9.988779], [10.067799, 5.803564, 20.545674], [11.461565, 7.413339, 18.351532], [12.158362, 5.401314, 17.952658], [11.461195, 7.412912, 16.219098], [12.158666, 5.401307, 15.820953], [10.066819, 5.803005, 13.622178], [6.582739, 4.596347, 20.545631], [7.976876, 6.205908, 18.351549], [8.673741, 4.19405, 17.952929], [7.97698, 6.205488, 16.219097], [8.673908, 4.193825, 15.820867], [6.580188, 4.594629, 13.625762], [9.370698, 2.182072, 20.545571], [10.764674, 3.791665, 18.351526], [1.703928, 1.779359, 17.952689], [10.765023, 3.791646, 16.219352], [1.703856, 1.779721, 15.820971], [9.373729, 2.183267, 13.62648], [3.097821, 3.389254, 20.545699], [4.491764, 4.998646, 18.351609], [5.188478, 2.986732, 17.953043], [4.4919, 4.999034, 16.21909], [5.189045, 2.986982, 15.820013], [3.098403, 3.389334, 13.623133], [5.885808, 0.974723, 20.545461], [7.279644, 2.584398, 18.351543], [7.976657, 0.572492, 17.952851], [7.280084, 2.584398, 16.219], [7.976776, 0.572025, 15.820776], [5.886174, 0.975803, 13.622927], [7.279851, 8.217973, 20.545611], [3.794942, 1.377127, 18.351459], [9.370827, 7.815692, 17.952714], [3.794996, 1.377571, 16.218628], [9.370314, 7.815541, 15.820584], [7.281182, 8.214983, 13.630814], [13.552559, 7.010887, 20.54551], [0.310043, 0.170081, 18.35164], [5.886053, 6.608405, 17.952744], [0.309863, 0.170191, 16.219241], [5.885856, 6.608625, 15.821377], [13.550631, 7.013725, 13.631015]]}}, "run_times": ["r²SCAN+rVV10 relaxation of a free sheet in VASP, on 9×9 k-points, 2 runs (3 to 6 atoms): 476 to 1,118 s each on 16 vCPUs (AMD EPYC, Intel Xeon).", "r²SCAN and HSE06 bands of a free sheet in VASP, on 12×12 k-points, 2 runs (3 to 6 atoms): 145 to 1,284 s each on 16 vCPUs (AMD EPYC, Intel Xeon).", "r²SCAN bands of a free sheet with spin–orbit coupling in VASP, on 24×24 k-points, 2 runs (3 to 6 atoms): 318 to 400 s each on 16 vCPUs (AMD EPYC, Intel Xeon).", "r²SCAN+rVV10 search for the stack's spacing in VASP, on 3×3 k-points (63 atoms): 3,071 s on 16 vCPUs (Intel Xeon).", "r²SCAN+rVV10 relaxation of the stack in VASP, on 3×3 k-points (63 atoms): 2,640 s on 16 vCPUs (Intel Xeon).", "r²SCAN+rVV10 energy and dipole of the stack in VASP, on 3×3 k-points (63 atoms): 2,050 s on 16 vCPUs (Intel Xeon).", "r²SCAN+rVV10 energy and dipole of the stack's lower sheet in VASP, on 3×3 k-points (21 atoms): 556 s on 16 vCPUs (AMD EPYC).", "r²SCAN+rVV10 energy and dipole of the stack's upper sheet in VASP, on 3×3 k-points (42 atoms): 1,348 s on 16 vCPUs (AMD EPYC)."]}